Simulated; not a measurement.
{"material": "amorphous Al₀.₆Si₀.₄N₁.₁₃ on Si", "family": "amorphous insulators on silicon, germanium and other cubic channels", "design": {"channel": "Si", "host": "Al", "guest": "Si", "share": 0.4, "nitrogen": 1}, "what": "one periodic stack of amorphous Al₀.₆Si₀.₄N₁.₁₃ and Si(001), with two interfaces", "formula": "Al46N98Si119", "method": "A stack is periodic, with two abrupt interfaces on Si(001), and has no native oxide, interlayer, hydrogen or fixed charge. The insulator has just enough extra anions to take the electrons of the faces' cut bonds. The insulator was melted and quenched between the faces by the learned potential PET-MAD, with every mass set to 25 u, under restraints that keep the channel whole, its back bonds free of anions, the anions apart and the film unpolarised. Then r²SCAN relaxed it for up to about eight steps at one k-point, with the channel's inner planes held, and lined up the two sides by the potentials at their atoms. The insulator's edges are medians over 6 cells of the glass alone, which PET-MAD quenched and r²SCAN relaxed. They are from PBE0 with 1/ε∞ of exact exchange, in one snapshot of PET-MAD's zero-point and 300 K vibrations. The channel's edges are HSE06's at r²SCAN's lattice, with the valence edge raised as spin–orbit coupling raises r²SCAN's. The code is our DFT code, but for the channel's lattice and spin–orbit shift and the glass's ε∞, which are VASP's.", "check_against_measurements": {"summary": "This method failed its check, against internal photoemission from one group on 12 channels and photoemission from seven groups on silicon. Between channels, a change in the insulator's conduction edge over the channel's valence edge was 0.68 eV off (root mean square), where 0.5 was allowed and predicting no change gives 0.70. A change of insulator was 0.69 eV off for electrons, against 0.64, and 0.87 for holes, against 0.92. Without silica, both were about twice as far off as predicting no change. Against internal photoemission, the conduction edges of insulators other than silica lay 0.5 eV too low on silicon, on average, and 0.5 eV too high on germanium. Barriers for holes were 0.7 eV too high on average, and Al₂O₃'s and HfO₂'s on silicon 0.9 to 2.3 eV too high. Nine of the alloy channels weren't compared, SiGe among them. The channel's gap, which the barrier for electrons subtracts, is unchecked, as are the density, the permittivity and the bonds.", "properties": {}}, "caveats": ["The potential feels no long-range field, and it sets where the ions near the interface end up, and so the interface's dipole. Melting eight pairs again in r²SCAN moved their mean barriers by up to 0.7 eV, and the standard errors leave that out.", "A stack has a gap if r²SCAN gives it over 0.3 eV at its one k-point. The others are averaged in, and the mean is unsound if they are the majority.", "By our own rule, a cell is partly crystallised if its cations' strongest Bragg peak is over half a perfect crystal's. Glassy ones have 0.15 to 0.4 of it, and some lie between.", "The hybrid's gaps of these glasses can miss those of real films by about 2 eV either way. Silica's is 9.9 eV against a measured 8.9 (Afanas'ev and Stesmans, 2000)."], "why_null": "On silicon, melts by this potential put the conduction edges of Al₂O₃, AlN and ZrO₂ 0.9 to 1.7 eV below those from internal photoemission, so such melts' barriers are left null where the cations are mostly Al or mostly Zr.", "against_photoemission": "This very pair wasn't compared. In the check's AlN on Si, the insulator's conduction edge over the channel's valence edge is 1.70 eV below one group's measured value, and the barrier for holes is 0.53 eV below what follows from that group's gap of the insulator. This design may miss by another amount.", "this_stack": {"electron_barrier_ev": null, "hole_barrier_ev": null, "r2scan_gap_at_one_k_point_ev": 0.066}, "mean_of_all_stacks": {"electron_barrier_ev": null, "hole_barrier_ev": null, "percent_with_a_gap": 30.0}, "partly_crystallised": false, "strongest_bragg_peak_of_the_cations": 0.356, "mean_atom_of_the_channel_faces": {"bonds_to_insulator_anions": 1.812, "bonds_to_insulator_cations": 0.438, "bonds_along_the_face": 0.125, "share_with_under_four_bonds": 0.062}, "largest_force_left_ev_angstrom": 0.094, "quench_ps": 13.8, "structure_from_learned_potential": {"lattice_angstrom": [[10.88, 0.0, 0.0], [0.0, 10.88, 0.0], [0.0, 0.0, 32.925]], "sites_fractional": [["Si", 0.0245, 0.0472, 0.408], ["Si", 0.2352, 0.2339, 0.4175], ["Si", 0.0055, 0.5593, 0.4225], ["Si", 0.2372, 0.7525, 0.417], ["Si", 0.5276, 0.031, 0.4151], ["Si", 0.7425, 0.2415, 0.4182], ["Si", 0.529, 0.5226, 0.4177], ["Si", 0.7193, 0.743, 0.4122], ["Si", 0.1199, 0.3892, 0.3797], ["Si", 0.3786, 0.134, 0.3732], ["Si", 0.1267, 0.8842, 0.3718], ["Si", 0.3804, 0.6312, 0.3766], ["Si", 0.6311, 0.381, 0.3743], ["Si", 0.8774, 0.1468, 0.3687], ["Si", 0.6197, 0.8851, 0.3705], ["Si", 0.8726, 0.6395, 0.3714], ["Si", 0.0084, 0.2671, 0.3306], ["Si", 0.256, 0.0055, 0.3313], ["Si", 0.0036, 0.7558, 0.3304], ["Si", 0.2512, 0.5028, 0.3346], ["Si", 0.5049, 0.2556, 0.3317], ["Si", 0.7557, 0.0048, 0.331], ["Si", 0.4983, 0.7533, 0.3311], ["Si", 0.7553, 0.5027, 0.3315], ["Si", 0.125, 0.125, 0.2891], ["Si", 0.375, 0.375, 0.2891], ["Si", 0.125, 0.625, 0.2891], ["Si", 0.375, 0.875, 0.2891], ["Si", 0.625, 0.125, 0.2891], ["Si", 0.875, 0.375, 0.2891], ["Si", 0.625, 0.625, 0.2891], ["Si", 0.875, 0.875, 0.2891], ["Si", 0.0, 0.0, 0.2478], ["Si", 0.25, 0.25, 0.2478], ["Si", 0.0, 0.5, 0.2478], ["Si", 0.25, 0.75, 0.2478], ["Si", 0.5, 0.0, 0.2478], ["Si", 0.75, 0.25, 0.2478], ["Si", 0.5, 0.5, 0.2478], ["Si", 0.75, 0.75, 0.2478], ["Si", 0.125, 0.375, 0.2065], ["Si", 0.375, 0.125, 0.2065], ["Si", 0.125, 0.875, 0.2065], ["Si", 0.375, 0.625, 0.2065], ["Si", 0.625, 0.375, 0.2065], ["Si", 0.875, 0.125, 0.2065], ["Si", 0.625, 0.875, 0.2065], ["Si", 0.875, 0.625, 0.2065], ["Si", 0.0, 0.25, 0.1652], ["Si", 0.25, 0.0, 0.1652], ["Si", 0.0, 0.75, 0.1652], ["Si", 0.25, 0.5, 0.1652], ["Si", 0.5, 0.25, 0.1652], ["Si", 0.75, 0.0, 0.1652], ["Si", 0.5, 0.75, 0.1652], ["Si", 0.75, 0.5, 0.1652], ["Si", 0.125, 0.125, 0.1239], ["Si", 0.375, 0.375, 0.1239], ["Si", 0.125, 0.625, 0.1239], ["Si", 0.375, 0.875, 0.1239], ["Si", 0.625, 0.125, 0.1239], ["Si", 0.875, 0.375, 0.1239], ["Si", 0.625, 0.625, 0.1239], ["Si", 0.875, 0.875, 0.1239], ["Si", 0.0068, 0.9931, 0.0838], ["Si", 0.2504, 0.2494, 0.0799], ["Si", 0.9996, 0.4971, 0.0804], ["Si", 0.2536, 0.7472, 0.0823], ["Si", 0.4993, 0.9995, 0.0794], ["Si", 0.7534, 0.2448, 0.0811], ["Si", 0.5059, 0.4927, 0.0864], ["Si", 0.7521, 0.7512, 0.0818], ["Si", 0.1227, 0.3731, 0.0368], ["Si", 0.3744, 0.1239, 0.0359], ["Si", 0.1285, 0.8699, 0.0404], ["Si", 0.3922, 0.6219, 0.0463], ["Si", 0.6182, 0.3696, 0.0424], ["Si", 0.8803, 0.11, 0.0427], ["Si", 0.627, 0.872, 0.0382], ["Si", 0.8761, 0.6254, 0.0393], ["Si", 0.0232, 0.2012, 0.9986], ["Si", 0.2414, 0.9947, 0.9946], ["Si", 0.977, 0.7787, 0.9972], ["Si", 0.2732, 0.5011, 0.0037], ["Si", 0.4694, 0.2877, 0.9949], ["Si", 0.7698, 0.9811, 0.9965], ["Si", 0.5606, 0.6883, 0.0032], ["Si", 0.7127, 0.5235, 0.0051], ["Si", 0.2874, 0.0029, 0.5616], ["N", 0.7337, 0.0701, 0.9556], ["N", 0.4997, 0.1969, 0.6607], ["Si", 0.1248, 0.6063, 0.7807], ["Si", 0.947, 0.0043, 0.8558], ["N", 0.637, 0.7683, 0.7263], ["N", 0.1824, 0.9006, 0.5803], ["Si", 0.4756, 0.4774, 0.8571], ["Si", 0.2289, 0.4026, 0.6873], ["Al", 0.9915, 0.795, 0.5472], ["Al", 0.0691, 0.8924, 0.6209], ["N", 0.3334, 0.0709, 0.8201], ["Si", 0.0303, 0.5147, 0.8581], ["N", 0.7918, 0.6765, 0.9065], ["Al", 0.753, 0.8894, 0.5693], ["N", 0.9594, 0.2948, 0.6072], ["N", 0.9217, 0.5335, 0.4669], ["Al", 0.8355, 0.4121, 0.4943], ["N", 0.8656, 0.682, 0.5319], ["Al", 0.2101, 0.7273, 0.5731], ["Al", 0.8643, 0.5393, 0.9314], ["N", 0.8437, 0.4115, 0.7068], ["Al", 0.9144, 0.6757, 0.6225], ["Si", 0.0854, 0.8906, 0.7836], ["N", 0.3051, 0.013, 0.6792], ["Al", 0.7682, 0.6352, 0.477], ["Al", 0.7903, 0.4613, 0.8528], ["N", 0.9326, 0.4214, 0.5426], ["N", 0.0133, 0.4962, 0.9583], ["Si", 0.85, 0.3935, 0.5875], ["N", 0.6139, 0.4167, 0.6679], ["Al", 0.3524, 0.604, 0.7062], ["Al", 0.3496, 0.4663, 0.774], ["N", 0.5887, 0.138, 0.8209], ["Si", 0.1164, 0.1265, 0.9222], ["Al", 0.3073, 0.0713, 0.7635], ["Al", 0.7194, 0.9127, 0.719], ["Al", 0.6218, 0.6474, 0.9115], ["N", 0.5671, 0.9414, 0.6751], ["Al", 0.0669, 0.2638, 0.7425], ["N", 0.6157, 0.4872, 0.8825], ["N", 0.639, 0.5461, 0.7615], ["Al", 0.3575, 0.7371, 0.9581], ["N", 0.6241, 0.3041, 0.7426], ["Al", 0.5003, 0.3223, 0.7012], ["Al", 0.694, 0.4661, 0.7161], ["N", 0.2441, 0.5607, 0.6649], ["Si", 0.193, 0.1303, 0.684], ["Al", 0.3817, 0.5714, 0.624], ["N", 0.2536, 0.055, 0.5119], ["N", 0.4262, 0.9197, 0.5458], ["N", 0.9713, 0.9493, 0.7542], ["Si", 0.2348, 0.9835, 0.8497], ["N", 0.0534, 0.0659, 0.6636], ["N", 0.1535, 0.2835, 0.9221], ["N", 0.7111, 0.3093, 0.5835], ["N", 0.5163, 0.6914, 0.9535], ["Al", 0.0474, 0.2968, 0.5574], ["N", 0.4562, 0.0932, 0.7378], ["Al", 0.5084, 0.0623, 0.5673], ["Al", 0.6209, 0.0793, 0.4846], ["Si", 0.2617, 0.5372, 0.8642], ["N", 0.5183, 0.2637, 0.9456], ["Al", 0.3658, 0.9379, 0.4895], ["Al", 0.3214, 0.3334, 0.9281], ["N", 0.3628, 0.6686, 0.5805], ["N", 0.6007, 0.7688, 0.871], ["N", 0.6476, 0.7465, 0.5659], ["Si", 0.4693, 0.086, 0.8446], ["N", 0.3622, 0.1135, 0.5896], ["N", 0.3426, 0.8633, 0.8672], ["Al", 0.9368, 0.1819, 0.6464], ["N", 0.16, 0.5004, 0.8215], ["N", 0.4944, 0.7629, 0.7958], ["Si", 0.3437, 0.4023, 0.559], ["Al", 0.6033, 0.1278, 0.9247], ["N", 0.1359, 0.5831, 0.8912], ["N", 0.9714, 0.0866, 0.9018], ["N", 0.7016, 0.5034, 0.5194], ["N", 0.0592, 0.7421, 0.7987], ["Al", 0.6002, 0.3574, 0.5371], ["N", 0.1483, 0.1119, 0.4331], ["N", 0.9311, 0.2531, 0.9585], ["N", 0.3947, 0.6202, 0.8572], ["N", 0.7307, 0.2249, 0.8974], ["N", 0.6398, 0.1321, 0.4311], ["N", 0.126, 0.0915, 0.9751], ["N", 0.3298, 0.9063, 0.9592], ["N", 0.7318, 0.3545, 0.817], ["Al", 0.2163, 0.2267, 0.5055], ["Al", 0.7931, 0.2483, 0.7181], ["N", 0.4005, 0.4078, 0.6069], ["Si", 0.62, 0.4041, 0.7861], ["Si", 0.1086, 0.6115, 0.942], ["Si", 0.4607, 0.0581, 0.687], ["N", 0.8651, 0.878, 0.8731], ["Al", 0.4119, 0.4063, 0.4695], ["N", 0.4744, 0.4216, 0.8078], ["Al", 0.4819, 0.7706, 0.5634], ["Si", 0.018, 0.3604, 0.931], ["N", 0.7851, 0.5531, 0.604], ["N", 0.1246, 0.8203, 0.679], ["N", 0.5007, 0.9771, 0.4626], ["Al", 0.7385, 0.1995, 0.8394], ["Si", 0.4606, 0.7628, 0.8473], ["N", 0.0992, 0.408, 0.7159], ["Al", 0.8905, 0.8113, 0.9242], ["N", 0.936, 0.0343, 0.4499], ["N", 0.084, 0.6937, 0.6098], ["Si", 0.115, 0.663, 0.6592], ["N", 0.9329, 0.4183, 0.8888], ["N", 0.2262, 0.0438, 0.898], ["N", 0.0319, 0.8745, 0.4986], ["N", 0.3683, 0.425, 0.7182], ["N", 0.7313, 0.0507, 0.7497], ["Al", 0.8938, 0.1524, 0.4863], ["N", 0.9203, 0.2037, 0.7498], ["N", 0.8622, 0.8697, 0.9781], ["N", 0.7862, 0.7902, 0.4558], ["N", 0.0912, 0.9696, 0.8304], ["N", 0.8276, 0.9112, 0.6766], ["Al", 0.0984, 0.035, 0.486], ["N", 0.03, 0.7436, 0.9491], ["N", 0.2348, 0.8993, 0.758], ["N", 0.1901, 0.1587, 0.7361], ["N", 0.3807, 0.7782, 0.7082], ["N", 0.9756, 0.6059, 0.6721], ["N", 0.5148, 0.6512, 0.6577], ["Si", 0.7555, 0.7717, 0.8581], ["Al", 0.6533, 0.2711, 0.6392], ["Al", 0.3652, 0.2434, 0.6247], ["Si", 0.3567, 0.9615, 0.9103], ["N", 0.2911, 0.2994, 0.4608], ["N", 0.7295, 0.473, 0.9568], ["N", 0.2741, 0.6179, 0.7606], ["N", 0.8633, 0.0904, 0.8232], ["Al", 0.7174, 0.0092, 0.6488], ["N", 0.6456, 0.6166, 0.4344], ["Al", 0.355, 0.7742, 0.7657], ["Si", 0.967, 0.5006, 0.7112], ["Si", 0.6316, 0.7027, 0.7734], ["N", 0.4825, 0.0495, 0.8951], ["N", 0.5823, 0.1784, 0.5295], ["Al", 0.6452, 0.3666, 0.923], ["Si", 0.8442, 0.1539, 0.9278], ["N", 0.27, 0.8159, 0.4651], ["N", 0.3504, 0.4143, 0.8819], ["N", 0.801, 0.2775, 0.4661], ["Si", 0.8748, 0.0696, 0.7713], ["Si", 0.133, 0.7573, 0.483], ["Al", 0.991, 0.5674, 0.5195], ["Si", 0.9111, 0.6692, 0.7946], ["N", 0.6687, 0.0232, 0.5941], ["Si", 0.2557, 0.8795, 0.7018], ["N", 0.4478, 0.4177, 0.5229], ["Si", 0.7389, 0.6208, 0.5548], ["Si", 0.5312, 0.7861, 0.6877], ["N", 0.7648, 0.7389, 0.8036], ["N", 0.2375, 0.2671, 0.6609], ["N", 0.9819, 0.5765, 0.7572], ["N", 0.9074, 0.849, 0.5947], ["Al", 0.9783, 0.9383, 0.6975], ["Al", 0.7253, 0.141, 0.5575], ["Al", 0.5948, 0.1346, 0.7649], ["N", 0.7739, 0.1747, 0.6639], ["N", 0.114, 0.6665, 0.4389], ["Al", 0.641, 0.5516, 0.6382], ["N", 0.2097, 0.3379, 0.5492], ["N", 0.7832, 0.0237, 0.5164], ["N", 0.0382, 0.1821, 0.5145], ["N", 0.9066, 0.5759, 0.8356], ["Al", 0.8714, 0.9095, 0.4781], ["N", 0.3514, 0.384, 0.9815], ["N", 0.2429, 0.6179, 0.9688], ["N", 0.1216, 0.6725, 0.5274]]}, "structure_after_r2scan": {"lattice_angstrom": [[10.88, 0.0, 0.0], [0.0, 10.88, 0.0], [0.0, 0.0, 32.925]], "sites_fractional": [["Si", 0.0243, 0.0411, 0.4072], ["Si", 0.235, 0.2278, 0.4184], ["Si", 0.998, 0.5563, 0.4237], ["Si", 0.2319, 0.7473, 0.4174], ["Si", 0.5248, 0.0271, 0.4161], ["Si", 0.7389, 0.2379, 0.417], ["Si", 0.5266, 0.5191, 0.4188], ["Si", 0.7142, 0.7412, 0.4138], ["Si", 0.1187, 0.3872, 0.3789], ["Si", 0.3779, 0.1296, 0.3721], ["Si", 0.1257, 0.8798, 0.3713], ["Si", 0.3783, 0.6285, 0.3773], ["Si", 0.628, 0.3798, 0.3742], ["Si", 0.8741, 0.1431, 0.3683], ["Si", 0.6188, 0.8822, 0.3697], ["Si", 0.8697, 0.636, 0.3709], ["Si", 0.0069, 0.2629, 0.3309], ["Si", 0.2537, 0.0025, 0.3309], ["Si", 0.0016, 0.7535, 0.3305], ["Si", 0.2508, 0.5022, 0.3344], ["Si", 0.5041, 0.2541, 0.3316], ["Si", 0.7541, 0.0034, 0.3307], ["Si", 0.4959, 0.7499, 0.3313], ["Si", 0.7522, 0.5003, 0.3314], ["Si", 0.125, 0.125, 0.2891], ["Si", 0.375, 0.375, 0.2891], ["Si", 0.125, 0.625, 0.2891], ["Si", 0.375, 0.875, 0.2891], ["Si", 0.625, 0.125, 0.2891], ["Si", 0.875, 0.375, 0.2891], ["Si", 0.625, 0.625, 0.2891], ["Si", 0.875, 0.875, 0.2891], ["Si", 0.0, 0.0, 0.2478], ["Si", 0.25, 0.25, 0.2478], ["Si", 0.0, 0.5, 0.2478], ["Si", 0.25, 0.75, 0.2478], ["Si", 0.5, 0.0, 0.2478], ["Si", 0.75, 0.25, 0.2478], ["Si", 0.5, 0.5, 0.2478], ["Si", 0.75, 0.75, 0.2478], ["Si", 0.125, 0.375, 0.2065], ["Si", 0.375, 0.125, 0.2065], ["Si", 0.125, 0.875, 0.2065], ["Si", 0.375, 0.625, 0.2065], ["Si", 0.625, 0.375, 0.2065], ["Si", 0.875, 0.125, 0.2065], ["Si", 0.625, 0.875, 0.2065], ["Si", 0.875, 0.625, 0.2065], ["Si", 0.0, 0.25, 0.1652], ["Si", 0.25, 0.0, 0.1652], ["Si", 0.0, 0.75, 0.1652], ["Si", 0.25, 0.5, 0.1652], ["Si", 0.5, 0.25, 0.1652], ["Si", 0.75, 0.0, 0.1652], ["Si", 0.5, 0.75, 0.1652], ["Si", 0.75, 0.5, 0.1652], ["Si", 0.125, 0.125, 0.1239], ["Si", 0.375, 0.375, 0.1239], ["Si", 0.125, 0.625, 0.1239], ["Si", 0.375, 0.875, 0.1239], ["Si", 0.625, 0.125, 0.1239], ["Si", 0.875, 0.375, 0.1239], ["Si", 0.625, 0.625, 0.1239], ["Si", 0.875, 0.875, 0.1239], ["Si", 0.0066, 0.992, 0.0835], ["Si", 0.2498, 0.2476, 0.0799], ["Si", 0.9997, 0.4959, 0.0804], ["Si", 0.2536, 0.7463, 0.0827], ["Si", 0.4997, 0.9981, 0.0796], ["Si", 0.7523, 0.244, 0.0814], ["Si", 0.5057, 0.4917, 0.086], ["Si", 0.7539, 0.7499, 0.0817], ["Si", 0.1192, 0.3678, 0.0369], ["Si", 0.3722, 0.1197, 0.0361], ["Si", 0.126, 0.8651, 0.0405], ["Si", 0.3877, 0.6193, 0.0462], ["Si", 0.6153, 0.3641, 0.0424], ["Si", 0.8758, 0.1066, 0.0431], ["Si", 0.625, 0.8676, 0.0387], ["Si", 0.8745, 0.6212, 0.0388], ["Si", 0.0187, 0.1951, 0.9987], ["Si", 0.2377, 0.9898, 0.9949], ["Si", 0.9754, 0.7737, 0.9968], ["Si", 0.2687, 0.4957, 0.0039], ["Si", 0.4652, 0.2819, 0.995], ["Si", 0.7671, 0.9761, 0.9966], ["Si", 0.5578, 0.6836, 0.0038], ["Si", 0.7089, 0.5181, 0.0054], ["Si", 0.2803, 0.9887, 0.5627], ["N", 0.7286, 0.0629, 0.9555], ["N", 0.4923, 0.1858, 0.6615], ["Si", 0.1173, 0.5963, 0.7819], ["Si", 0.9404, 0.9959, 0.8563], ["N", 0.6297, 0.7536, 0.726], ["N", 0.1737, 0.8859, 0.5807], ["Si", 0.4691, 0.4677, 0.8576], ["Si", 0.2208, 0.3872, 0.689], ["Al", 0.9811, 0.7866, 0.5474], ["Al", 0.066, 0.8787, 0.6234], ["N", 0.3263, 0.0596, 0.8203], ["Si", 0.0237, 0.5039, 0.8586], ["N", 0.7869, 0.669, 0.9064], ["Al", 0.7415, 0.8563, 0.5839], ["N", 0.9526, 0.2785, 0.6063], ["N", 0.9142, 0.5301, 0.4674], ["Al", 0.825, 0.407, 0.4941], ["N", 0.8544, 0.6717, 0.532], ["Al", 0.2006, 0.7116, 0.5733], ["Al", 0.8592, 0.5328, 0.9318], ["N", 0.8346, 0.4002, 0.7074], ["Al", 0.9149, 0.652, 0.6227], ["Si", 0.0771, 0.8796, 0.7843], ["N", 0.2965, 0.9993, 0.6793], ["Al", 0.7661, 0.635, 0.4787], ["Al", 0.7842, 0.449, 0.8532], ["N", 0.9243, 0.4096, 0.5424], ["N", 0.0087, 0.4898, 0.9579], ["Si", 0.8426, 0.3779, 0.5877], ["N", 0.6044, 0.408, 0.6691], ["Al", 0.3399, 0.5891, 0.7091], ["Al", 0.3365, 0.4519, 0.7767], ["N", 0.5812, 0.1268, 0.8214], ["Si", 0.1104, 0.1189, 0.9223], ["Al", 0.2985, 0.0595, 0.7642], ["Al", 0.7096, 0.8991, 0.7197], ["Al", 0.6169, 0.6377, 0.9119], ["N", 0.5566, 0.9307, 0.6758], ["Al", 0.0586, 0.2502, 0.7439], ["N", 0.6105, 0.4785, 0.8822], ["N", 0.629, 0.5342, 0.7626], ["Al", 0.3542, 0.7307, 0.961], ["N", 0.6162, 0.2925, 0.7432], ["Al", 0.4913, 0.3104, 0.7027], ["Al", 0.6853, 0.454, 0.7176], ["N", 0.2384, 0.5455, 0.6663], ["Si", 0.1844, 0.1165, 0.6844], ["Al", 0.3748, 0.5584, 0.6258], ["N", 0.2494, 0.0443, 0.5128], ["N", 0.4195, 0.9033, 0.5467], ["N", 0.9617, 0.9356, 0.7545], ["Si", 0.2277, 0.9732, 0.8503], ["N", 0.0452, 0.051, 0.6629], ["N", 0.1485, 0.2754, 0.9222], ["N", 0.7038, 0.2948, 0.5843], ["N", 0.5122, 0.6835, 0.9539], ["Al", 0.0425, 0.288, 0.5569], ["N", 0.4469, 0.0833, 0.7383], ["Al", 0.5019, 0.0476, 0.5681], ["Al", 0.6198, 0.0775, 0.4849], ["Si", 0.2554, 0.5281, 0.865], ["N", 0.5119, 0.2567, 0.9453], ["Al", 0.3631, 0.9288, 0.4904], ["Al", 0.3162, 0.3252, 0.9287], ["N", 0.3518, 0.6468, 0.5796], ["N", 0.5948, 0.7576, 0.8708], ["N", 0.6375, 0.725, 0.5705], ["Si", 0.462, 0.0752, 0.8452], ["N", 0.3557, 0.0991, 0.5904], ["N", 0.3369, 0.8549, 0.8677], ["Al", 0.9294, 0.1713, 0.6473], ["N", 0.1543, 0.4881, 0.8217], ["N", 0.4879, 0.7554, 0.7958], ["Si", 0.3375, 0.3986, 0.5604], ["Al", 0.5972, 0.1202, 0.9251], ["N", 0.129, 0.5753, 0.891], ["N", 0.9654, 0.0802, 0.9017], ["N", 0.693, 0.4918, 0.5203], ["N", 0.0525, 0.7319, 0.7998], ["Al", 0.5918, 0.3438, 0.5397], ["N", 0.1493, 0.1038, 0.4309], ["N", 0.9261, 0.2456, 0.9585], ["N", 0.3878, 0.6106, 0.8561], ["N", 0.7243, 0.2175, 0.8977], ["N", 0.634, 0.131, 0.4303], ["N", 0.1214, 0.0861, 0.9755], ["N", 0.3253, 0.8998, 0.96], ["N", 0.7265, 0.343, 0.8169], ["Al", 0.2158, 0.218, 0.5071], ["Al", 0.7832, 0.2372, 0.7192], ["N", 0.3959, 0.3951, 0.6079], ["Si", 0.6112, 0.3919, 0.7873], ["Si", 0.1039, 0.6053, 0.9421], ["Si", 0.4509, 0.0471, 0.6881], ["N", 0.8597, 0.8691, 0.8729], ["Al", 0.409, 0.4002, 0.471], ["N", 0.4657, 0.4067, 0.8088], ["Al", 0.4717, 0.7525, 0.5655], ["Si", 0.0133, 0.3528, 0.9314], ["N", 0.7819, 0.5358, 0.6045], ["N", 0.1192, 0.8065, 0.6778], ["N", 0.4976, 0.9722, 0.463], ["Al", 0.7308, 0.1888, 0.84], ["Si", 0.4546, 0.7531, 0.8477], ["N", 0.0899, 0.393, 0.7167], ["Al", 0.8852, 0.8037, 0.9243], ["N", 0.9365, 0.0304, 0.4488], ["N", 0.0821, 0.6692, 0.61], ["Si", 0.1102, 0.6465, 0.66], ["N", 0.9272, 0.4089, 0.8892], ["N", 0.2191, 0.0338, 0.8984], ["N", 0.0226, 0.8698, 0.4995], ["N", 0.3578, 0.4104, 0.7202], ["N", 0.7219, 0.0385, 0.7497], ["Al", 0.8923, 0.1521, 0.4848], ["N", 0.912, 0.1893, 0.7493], ["N", 0.8597, 0.8648, 0.9784], ["N", 0.783, 0.7899, 0.4562], ["N", 0.0842, 0.9617, 0.8302], ["N", 0.815, 0.9022, 0.6764], ["Al", 0.0942, 0.0284, 0.4862], ["N", 0.0258, 0.7377, 0.9485], ["N", 0.2256, 0.8868, 0.7579], ["N", 0.1805, 0.1444, 0.7361], ["N", 0.3721, 0.7634, 0.7084], ["N", 0.9705, 0.5893, 0.6727], ["N", 0.5091, 0.6449, 0.6553], ["Si", 0.7496, 0.7623, 0.8587], ["Al", 0.6449, 0.2639, 0.6404], ["Al", 0.3581, 0.2306, 0.6252], ["Si", 0.3506, 0.9526, 0.911], ["N", 0.2896, 0.291, 0.4616], ["N", 0.7238, 0.467, 0.9567], ["N", 0.2657, 0.6066, 0.7617], ["N", 0.8556, 0.08, 0.8234], ["Al", 0.704, 0.0062, 0.6517], ["N", 0.6428, 0.6149, 0.4352], ["Al", 0.3471, 0.7626, 0.7666], ["Si", 0.959, 0.4874, 0.7126], ["Si", 0.6242, 0.6911, 0.7739], ["N", 0.4764, 0.041, 0.8957], ["N", 0.573, 0.1659, 0.5312], ["Al", 0.6389, 0.3595, 0.9236], ["Si", 0.8386, 0.1473, 0.928], ["N", 0.2617, 0.8113, 0.4653], ["N", 0.344, 0.4059, 0.8825], ["N", 0.8028, 0.2775, 0.4627], ["Si", 0.8654, 0.0567, 0.7718], ["Si", 0.1235, 0.753, 0.4834], ["Al", 0.9823, 0.5577, 0.5203], ["Si", 0.9041, 0.6586, 0.7953], ["N", 0.6649, 0.0055, 0.5948], ["Si", 0.2476, 0.8661, 0.7026], ["N", 0.4428, 0.4079, 0.5243], ["Si", 0.7322, 0.6041, 0.5561], ["Si", 0.5226, 0.7733, 0.6881], ["N", 0.7583, 0.7291, 0.8037], ["N", 0.2288, 0.2537, 0.6611], ["N", 0.9759, 0.5686, 0.7573], ["N", 0.905, 0.8257, 0.5975], ["Al", 0.9656, 0.9285, 0.6981], ["Al", 0.7203, 0.1247, 0.5576], ["Al", 0.5859, 0.1229, 0.7657], ["N", 0.7654, 0.1669, 0.6645], ["N", 0.1067, 0.6638, 0.4382], ["Al", 0.635, 0.5422, 0.6393], ["N", 0.2045, 0.3325, 0.5495], ["N", 0.7811, 0.0386, 0.5116], ["N", 0.0386, 0.1774, 0.5127], ["N", 0.8999, 0.5628, 0.8355], ["Al", 0.8638, 0.9133, 0.4789], ["N", 0.3479, 0.3789, 0.9818], ["N", 0.2385, 0.6104, 0.9684], ["N", 0.1104, 0.6652, 0.5268]]}, "definitions": "The barrier for holes is the channel's valence edge less the insulator's, and that for electrons is the insulator's conduction edge less the channel's. By our own rule, the glass's valence edge passes over one filled level for every 20 anions, which in oxides usually puts it 0.2 to 0.7 eV under the highest, and with nitrogen can put it further. Its conduction edge passes over up to as many empty levels that are spread over fewer than ten atoms.", "run_times": ["r²SCAN and HSE06 on the channel's crystal in our DFT code (8 atoms): 26 s on 16 vCPUs (Intel Xeon).", "melt, quench and vibrations of the glass with PET-MAD, 6 runs (143 atoms): 4,135 to 4,321 s each on 4 vCPUs (AMD EPYC).", "r²SCAN relaxation of the glass in our DFT code, 6 runs (143 atoms): 68 to 460 s each on 16 vCPUs (AMD EPYC).", "levels of the glass in our DFT code, once with HSE06 and twice with dielectric-dependent PBE0, 6 runs (143 atoms): 167 to 442 s each on 16 vCPUs (AMD EPYC, Intel Xeon).", "melt and quench of the insulator on the channel with PET-MAD, 10 runs (263 atoms): 543 to 1,493 s each on 16 vCPUs (AMD EPYC, Intel Xeon).", "r²SCAN relaxation of the stack in our DFT code, 10 runs (263 atoms): 95 to 494 s each on 16 vCPUs (AMD EPYC, Intel Xeon)."]}